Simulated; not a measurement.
{"material": "amorphous Si₀.₈Sr₀.₂O₁.₈ on 3C-SiC", "family": "amorphous insulators on silicon, germanium and other cubic channels", "design": {"channel": "3C-SiC", "host": "Si", "guest": "Sr", "share": 0.2, "nitrogen": 0}, "what": "one cell of amorphous Si₀.₈Sr₀.₂O₁.₈", "formula": "Sr8O72Si32", "method": "Quenched from the melt with the learned potential PET-MAD, which also gave the vibrations, and relaxed with its cell in r²SCAN (our DFT code). The gap with vibrations is from one snapshot, so its difference from the gap at rest is noisy. A gap is at Γ. It passes over one filled level for every 20 anions, and up to as many empty ones that are spread over fewer than ten atoms. The optical permittivity is from r²SCAN in VASP.", "check_against_measurements": {"summary": "This method failed its check, against internal photoemission from one group on 12 channels and photoemission from seven groups on silicon. Between channels, a change in the insulator's conduction edge over the channel's valence edge was 0.68 eV off (root mean square), where 0.5 was allowed and predicting no change gives 0.70. A change of insulator was 0.69 eV off for electrons, against 0.64, and 0.87 for holes, against 0.92. Without silica, both were about twice as far off as predicting no change. Against internal photoemission, the conduction edges of insulators other than silica lay 0.5 eV too low on silicon, on average, and 0.5 eV too high on germanium. Barriers for holes were 0.7 eV too high on average, and Al₂O₃'s and HfO₂'s on silicon 0.9 to 2.3 eV too high. Nine of the alloy channels weren't compared, SiGe among them. The channel's gap, which the barrier for electrons subtracts, is unchecked, as are the density, the permittivity and the bonds.", "properties": {}}, "caveats": ["By our own rule, a cell is partly crystallised if its cations' strongest Bragg peak is over half a perfect crystal's. Glassy ones have 0.15 to 0.4 of it, and some lie between.", "The hybrid's gaps of these glasses can miss those of real films by about 2 eV either way. Silica's is 9.9 eV against a measured 8.9 (Afanas'ev and Stesmans, 2000)."], "quench_ps": 14.1, "partly_crystallised": false, "density_g_cm3": 2.696, "optical_permittivity_zz": 2.308, "gap_ev": {"r2scan": 4.807, "hse06": 5.889, "dielectric_dependent_pbe0": 8.461, "dielectric_dependent_pbe0_with_vibrations": 8.153}, "cations": {"Si": {"anions_around": 4.0, "median_bond_angstrom": 1.631}, "Sr": {"anions_around": 6.0, "median_bond_angstrom": 2.579}}, "largest_force_left_ev_angstrom": 0.049, "structure_from_learned_potential": {"lattice_angstrom": [[11.938, 0.0, 0.0], [0.0, 11.938, 0.0], [0.0, 0.0, 11.938]], "sites_fractional": [["O", 0.8301, 0.6714, 0.4538], ["Si", 0.6903, 0.9276, 0.0365], ["Si", 0.7317, 0.2752, 0.2174], ["Si", 0.0908, 0.2103, 0.4663], ["Si", 0.7093, 0.164, 0.441], ["O", 0.1878, 0.4991, 0.3937], ["O", 0.1891, 0.3011, 0.4962], ["O", 0.2957, 0.144, 0.8201], ["Si", 0.786, 0.7199, 0.7367], ["O", 0.0127, 0.8603, 0.9849], ["O", 0.4773, 0.8112, 0.8548], ["Sr", 0.0173, 0.2458, 0.771], ["Si", 0.4475, 0.3431, 0.418], ["O", 0.2919, 0.9261, 0.8349], ["O", 0.1446, 0.0425, 0.9531], ["O", 0.202, 0.4167, 0.0789], ["O", 0.4798, 0.0313, 0.7986], ["O", 0.5, 0.7321, 0.1306], ["O", 0.3722, 0.4195, 0.5106], ["Si", 0.4182, 0.9091, 0.7873], ["Si", 0.1032, 0.5841, 0.3295], ["Si", 0.9182, 0.5054, 0.7025], ["Si", 0.6758, 0.4051, 0.5006], ["Si", 0.4764, 0.0969, 0.5052], ["O", 0.9516, 0.9407, 0.7971], ["O", 0.5259, 0.3946, 0.1105], ["Sr", 0.694, 0.2968, 0.7483], ["O", 0.8693, 0.7529, 0.8384], ["O", 0.0946, 0.2301, 0.164], ["Si", 0.126, 0.6063, 0.8404], ["O", 0.8117, 0.5907, 0.7116], ["Si", 0.6038, 0.6864, 0.0511], ["O", 0.8381, 0.1242, 0.7788], ["O", 0.6623, 0.5853, 0.1204], ["O", 0.4934, 0.5515, 0.2497], ["O", 0.7877, 0.4576, 0.4437], ["Sr", 0.8946, 0.9834, 0.2848], ["O", 0.1315, 0.5915, 0.1988], ["Sr", 0.412, 0.4503, 0.8363], ["O", 0.1259, 0.6028, 0.9807], ["Si", 0.887, 0.5507, 0.4598], ["O", 0.689, 0.2427, 0.0941], ["Si", 0.0389, 0.9898, 0.025], ["Si", 0.5978, 0.483, 0.1836], ["O", 0.7002, 0.2718, 0.5255], ["O", 0.6028, 0.3516, 0.9141], ["O", 0.4104, 0.8705, 0.6566], ["O", 0.453, 0.0418, 0.2051], ["Si", 0.412, 0.6445, 0.1873], ["Si", 0.1945, 0.5529, 0.0849], ["O", 0.7582, 0.9657, 0.924], ["O", 0.6289, 0.4611, 0.6097], ["O", 0.3407, 0.7195, 0.275], ["O", 0.7961, 0.7993, 0.6237], ["O", 0.3417, 0.3502, 0.3282], ["Si", 0.9892, 0.2873, 0.2378], ["O", 0.9767, 0.549, 0.3562], ["O", 0.3337, 0.7766, 0.4782], ["O", 0.0569, 0.3067, 0.9496], ["O", 0.2413, 0.5566, 0.8005], ["O", 0.2246, 0.9526, 0.5517], ["O", 0.6694, 0.2027, 0.3151], ["O", 0.4054, 0.1086, 0.6186], ["O", 0.9965, 0.4, 0.1606], ["O", 0.6588, 0.7352, 0.7742], ["O", 0.96, 0.5256, 0.5715], ["O", 0.4753, 0.2642, 0.754], ["Si", 0.5391, 0.6949, 0.8199], ["Si", 0.5788, 0.2949, 0.0297], ["Si", 0.4725, 0.0627, 0.0747], ["O", 0.022, 0.9349, 0.4473], ["O", 0.1575, 0.1053, 0.3991], ["O", 0.0886, 0.7407, 0.8141], ["O", 0.7006, 0.4083, 0.2354], ["O", 0.7348, 0.9528, 0.1602], ["O", 0.5528, 0.6283, 0.9395], ["Si", 0.3484, 0.8981, 0.5417], ["Si", 0.7493, 0.775, 0.4904], ["Si", 0.8645, 0.0293, 0.869], ["Sr", 0.8957, 0.9981, 0.5908], ["O", 0.141, 0.7053, 0.3802], ["O", 0.0184, 0.537, 0.7886], ["O", 0.4892, 0.192, 0.0325], ["O", 0.5649, 0.98, 0.0216], ["O", 0.0605, 0.9929, 0.1555], ["O", 0.6186, 0.7462, 0.4763], ["O", 0.6111, 0.0771, 0.492], ["O", 0.3262, 0.593, 0.0962], ["O", 0.4746, 0.615, 0.7376], ["O", 0.0323, 0.166, 0.5752], ["Si", 0.2591, 0.3949, 0.4316], ["Si", 0.1465, 0.9731, 0.4402], ["Si", 0.4176, 0.1468, 0.751], ["Sr", 0.2413, 0.0791, 0.2036], ["O", 0.4556, 0.2107, 0.4369], ["O", 0.0198, 0.2766, 0.3686], ["O", 0.8787, 0.3798, 0.7214], ["O", 0.6821, 0.7901, 0.0241], ["O", 0.3465, 0.0381, 0.0186], ["O", 0.4268, 0.9768, 0.4578], ["Si", 0.9864, 0.8185, 0.8578], ["Si", 0.2692, 0.0393, 0.906], ["O", 0.863, 0.2388, 0.2258], ["O", 0.567, 0.4042, 0.4093], ["Si", 0.0885, 0.3398, 0.0705], ["Sr", 0.5909, 0.9087, 0.3125], ["Si", 0.2557, 0.7734, 0.3644], ["Sr", 0.4939, 0.6074, 0.5443], ["O", 0.8269, 0.1079, 0.4385], ["O", 0.2208, 0.9042, 0.3406], ["O", 0.9376, 0.0693, 0.9777], ["O", 0.7752, 0.8842, 0.4176]]}, "structure_after_r2scan": {"lattice_angstrom": [[11.831, 0.204, -0.035], [0.204, 11.934, 0.247], [-0.035, 0.247, 12.015]], "sites_fractional": [["O", 0.8147, 0.6636, 0.4661], ["Si", 0.6879, 0.9233, 0.0375], ["Si", 0.7295, 0.2638, 0.2168], ["Si", 0.087, 0.2136, 0.4683], ["Si", 0.7115, 0.1577, 0.4422], ["O", 0.1856, 0.5041, 0.393], ["O", 0.1887, 0.2995, 0.4917], ["O", 0.2979, 0.1486, 0.8141], ["Si", 0.791, 0.7186, 0.7408], ["O", 0.018, 0.8623, 0.9815], ["O", 0.4768, 0.8055, 0.8549], ["Sr", 0.0217, 0.2291, 0.786], ["Si", 0.4487, 0.3448, 0.4162], ["O", 0.2937, 0.93, 0.8347], ["O", 0.1388, 0.0483, 0.9363], ["O", 0.1943, 0.424, 0.0922], ["O", 0.4829, 0.0275, 0.7957], ["O", 0.4938, 0.7298, 0.1244], ["O", 0.372, 0.416, 0.5095], ["Si", 0.4198, 0.9084, 0.786], ["Si", 0.0996, 0.5943, 0.3302], ["Si", 0.9257, 0.5017, 0.7062], ["Si", 0.6809, 0.4011, 0.4934], ["Si", 0.479, 0.0973, 0.5068], ["O", 0.9463, 0.9414, 0.7955], ["O", 0.5249, 0.3932, 0.1049], ["Sr", 0.6992, 0.3019, 0.747], ["O", 0.8738, 0.7505, 0.842], ["O", 0.0946, 0.2352, 0.1736], ["Si", 0.1295, 0.6099, 0.8407], ["O", 0.8177, 0.5896, 0.7167], ["Si", 0.6031, 0.6837, 0.0525], ["O", 0.8271, 0.1246, 0.7733], ["O", 0.6627, 0.5804, 0.1251], ["O", 0.4885, 0.545, 0.2448], ["O", 0.7925, 0.4522, 0.4353], ["Sr", 0.8965, 0.9788, 0.2821], ["O", 0.1194, 0.6028, 0.1983], ["Sr", 0.4162, 0.4457, 0.8379], ["O", 0.1175, 0.6061, 0.9794], ["Si", 0.8842, 0.5476, 0.4619], ["O", 0.6867, 0.2327, 0.0955], ["Si", 0.0396, 0.9923, 0.0163], ["Si", 0.5946, 0.4767, 0.1808], ["O", 0.7053, 0.2667, 0.5203], ["O", 0.6054, 0.3506, 0.9123], ["O", 0.4132, 0.8712, 0.6571], ["O", 0.4509, 0.044, 0.2019], ["Si", 0.407, 0.6452, 0.1857], ["Si", 0.1853, 0.5601, 0.0888], ["O", 0.7551, 0.9621, 0.9246], ["O", 0.6389, 0.4582, 0.6019], ["O", 0.3422, 0.7199, 0.2777], ["O", 0.7986, 0.8001, 0.6265], ["O", 0.3416, 0.3567, 0.3269], ["Si", 0.9833, 0.289, 0.2409], ["O", 0.9728, 0.5631, 0.3591], ["O", 0.3373, 0.7785, 0.4789], ["O", 0.067, 0.3093, 0.9554], ["O", 0.2498, 0.5622, 0.8095], ["O", 0.2261, 0.9545, 0.5512], ["O", 0.6671, 0.1908, 0.3147], ["O", 0.406, 0.1139, 0.6169], ["O", 0.9821, 0.4006, 0.1573], ["O", 0.6628, 0.7345, 0.778], ["O", 0.9586, 0.5149, 0.5725], ["O", 0.4824, 0.2617, 0.7512], ["Si", 0.5438, 0.6905, 0.8214], ["Si", 0.5783, 0.2923, 0.0276], ["Si", 0.4686, 0.0645, 0.0715], ["O", 0.0236, 0.9334, 0.448], ["O", 0.1503, 0.109, 0.3978], ["O", 0.0925, 0.7456, 0.8101], ["O", 0.6974, 0.396, 0.2338], ["O", 0.7346, 0.9488, 0.1583], ["O", 0.559, 0.624, 0.9425], ["Si", 0.3517, 0.8983, 0.5407], ["Si", 0.7452, 0.7775, 0.4972], ["Si", 0.8559, 0.0282, 0.8649], ["Sr", 0.8995, 0.9946, 0.5918], ["O", 0.1418, 0.7118, 0.3792], ["O", 0.029, 0.5411, 0.7825], ["O", 0.4859, 0.194, 0.0266], ["O", 0.5604, 0.9783, 0.0209], ["O", 0.0636, 0.9967, 0.1453], ["O", 0.6113, 0.76, 0.4877], ["O", 0.6155, 0.0734, 0.4997], ["O", 0.3158, 0.601, 0.0992], ["O", 0.4847, 0.6105, 0.7397], ["O", 0.0334, 0.1662, 0.5793], ["Si", 0.2579, 0.3958, 0.4302], ["Si", 0.1461, 0.9762, 0.4404], ["Si", 0.4221, 0.1477, 0.7475], ["Sr", 0.24, 0.0816, 0.2044], ["O", 0.4606, 0.2111, 0.4326], ["O", 0.0106, 0.2852, 0.3724], ["O", 0.8906, 0.3771, 0.7362], ["O", 0.6819, 0.7866, 0.0281], ["O", 0.3411, 0.0433, 0.0164], ["O", 0.4285, 0.981, 0.4591], ["Si", 0.9881, 0.8191, 0.8581], ["Si", 0.269, 0.0435, 0.9007], ["O", 0.8636, 0.2286, 0.2259], ["O", 0.568, 0.4044, 0.4069], ["Si", 0.0851, 0.3454, 0.0763], ["Sr", 0.5924, 0.915, 0.3147], ["Si", 0.2579, 0.7766, 0.3654], ["Sr", 0.498, 0.6079, 0.5473], ["O", 0.8319, 0.1018, 0.4365], ["O", 0.2224, 0.9098, 0.3415], ["O", 0.9326, 0.0713, 0.9676], ["O", 0.7765, 0.8809, 0.416]]}, "run_times": ["r²SCAN and HSE06 on the channel's crystal in our DFT code (8 atoms): 9 s on 16 vCPUs (AMD EPYC).", "melt, quench and vibrations of the glass with PET-MAD, 6 runs (112 atoms): 2,653 to 2,902 s each on 4 vCPUs (AMD EPYC).", "r²SCAN relaxation of the glass in our DFT code, 6 runs (112 atoms): 242 to 534 s each on 16 vCPUs (AMD EPYC, Intel Xeon).", "levels of the glass in our DFT code, once with HSE06 and twice with dielectric-dependent PBE0, 6 runs (112 atoms): 227 to 497 s each on 16 vCPUs (AMD EPYC, Intel Xeon).", "melt and quench of the insulator on the channel with PET-MAD, 10 runs (234 atoms): 713 to 1,819 s each on 16 vCPUs (AMD EPYC, Intel Xeon).", "r²SCAN relaxation of the stack in our DFT code, 10 runs (234 atoms): 74 to 204 s each on 16 vCPUs (AMD EPYC, Intel Xeon)."]}